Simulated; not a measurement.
{"formula": "Ba2Ca2As2O", "space_group": "I4/mmm", "property": "large polarons", "method": {"name": "r²SCAN+rVV10, by Fröhlich's model and Feynman's solution of it, from the band masses, the Born charges and the vibrations at Γ, with the response to a field in r²SCAN", "program": "dft", "known_error": "In our tests on six simple semiconductors and halides, the electrons' coupling lay within 20% of the value that follows from measurements in five (listed by Devreese, arXiv:cond-mat/0004497) and was half of it in CuCl (whose measured phonon we took from memory), and holes, edges of d or f bands and compounds of Pb, Bi or Po weren't tested."}, "notes": ["Spin–orbit coupling is left out. Where an edge is made of the levels of As, other than s levels, it can change that carrier's mass severalfold, and the other values change with the mass.", "Masses are in electron masses, at the polar phonons' energy from each band edge, and α is the Fröhlich coupling. The model leaves out short-range forces, which can trap a carrier whatever its α.", "Here k is in the reciprocal vectors of the cell that is given."], "caution": "Some of these results are doubtful; see the notes after them.", "values": {"electron_frohlich_coupling": 1.02, "electron_polaron_binding_meV": 29, "electron_polaron_mass_m_e": 0.29, "hole_frohlich_coupling": 1.22, "hole_polaron_binding_meV": 35, "hole_polaron_mass_m_e": 0.44, "mean_longitudinal_polar_phonon_meV": 28}, "structure": {"cell": {"a": 4.692, "c": 16.899}, "sites": [["Ba", "4e", 0, 0, 0.1691], ["Ca", "4c", 0, 0.5, 0], ["As", "4e", 0, 0, 0.375], ["O", "2a", 0, 0, 0]], "relaxed_in": "r²SCAN+rVV10", "starting_structure": "a calculated one, made by putting other elements into a structure from the Materials Project or the Crystallography Open Database and relaxing it with the learned potential PET-OMat"}, "ground_state": {"method": "r²SCAN+rVV10", "program": "dft", "energy_above_hull_meV_per_atom": 0, "magnetic_order": "none"}, "notes_on_the_results": {"notes": ["ε∞ is 7.45 and ε₀ is 20.3, and 1/ε∞ − 1/ε₀, as a mean over directions, is 0.0854. The longitudinal polar modes that screen most lie between 19 and 46 meV.", "Electrons, at the zone-boundary point k = (0, 0, 1): the conductivity mass is 0.23, and α uses ⟨√m⟩² = 0.27. Summed over the polar modes, α is 1.02, and with a mean phonon of 28 meV the length √(ħ/2mω) is 22.5 Å. The polaron is bound by 28.8 meV, and its mass is 0.29. With the band's anisotropy, the coupling is taken to add to the polaron's mass as α = 1.19 would in a round band. By direction and band, the masses run from about 0.16 to 1.0 or more, so one mass stands for them only roughly.", "Holes, at the zone-boundary point k = (0, 0, 1): the conductivity mass is 0.33, and α uses ⟨√m⟩² = 0.39, over 2 bands. Summed over the polar modes, α is 1.22, and with a mean phonon of 28 meV the length √(ħ/2mω) is 18.8 Å. The polaron is bound by 34.6 meV, and its mass is 0.44. With the band's anisotropy, the coupling is taken to add to the polaron's mass as α = 1.47 would in a round band. By direction and band, the masses run from about 0.13 to 1.9 or more, so one mass stands for them only roughly.", "With so narrow a calculated gap, ε∞ and a light band's mass can be far off, and the polarons' values with them.", "The remaining notes are on the crystal's structure and ground state.", "At its size, the gap in r²SCAN+rVV10 is typically 20 to 40% too narrow, by our tests, and can be under half the real one."]}, "run_times": {"this_property": ["r²SCAN+rVV10 finite-difference Γ-point phonons with their ground state (7 atoms, 243 k-points): 47 s on 16 vCPUs (AMD EPYC).", "r²SCAN DFPT permittivity and Born charges with their ground state (7 atoms, 243 k-points, 576-point k-mesh for the density and further k-points of its own for the field's response): 33 s on 16 vCPUs (AMD EPYC).", "r²SCAN+rVV10 single point with band energies (7 atoms, 147 k-points, bands at 49 k-points): 11 s on 4 vCPUs (AMD EPYC).", "Together these used 22 vCPU-minutes."]}}